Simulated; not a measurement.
{"formula": "Co4Ni2Ir3", "space_group": "C2/m", "property": "relaxed structure and formation energy", "method": {"name": "r²SCAN", "program": "dft", "known_error": "On magnetic metals in our tests, it missed measured formation enthalpies by 0.08 eV per atom and volumes by 2% on average. Its competing phases and elements may have used any of our builds. Put on one zero, their energies agreed within 0.13 meV per atom in nine of ten, but about one magnetic run in fifty ended in another state."}, "notes": ["A learned potential took the relaxation's first steps, and DFT finished it. No distortion of lower symmetry was looked for, except any that an order of spins or orbitals brings, so the crystal may be unstable against one.", "The values with spin–orbit coupling rest on a further run, with no atom moved and the spins started along c. All the others leave it out.", "The hull is built from a list of measured and predicted phases of these elements, in the same method. Most of those were relaxed by a learned potential and then loosely by DFT, which in a few left the potential's cell as it was.", "In our tests the cohesive energies of 22 transition metals missed by 0.4 eV per atom on average, and a compound carries its elements' errors in proportion.", "The states at the Fermi level are averaged over about 0.1 eV.", "A label such as Co1 counts that element's sites, in the structure's order.", "The formation energy is relative to ferromagnetic fcc Co (lower in r²SCAN than its usual form), ferromagnetic fcc Ni and fcc Ir.", "Our list of phases has no other structure of this formula, so none was compared.", "r²SCAN puts the magnetic metals Cr, Fe and Co too low in energy beside many of their compounds, so one that has been made can seem unstable, most of all where that element is among its competing phases. In our tests, the formation energies of CoSb, Co₂P, Zr₂Co, HfCo₂, FeGe, FeSi and Cr₃Si lay about 0.1 to 0.2 eV per atom above measured ones, but those of Pt's alloys with Cr or Fe (CrPt₃, FePt, FePt₃ and Fe₃Pt) lay about as far below.", "r²SCAN can give a metal moments that are too large, or that the real one lacks, and can choose the wrong order."], "structure": {"cell": {"a": 10.675, "b": 3.694, "c": 5.819, "beta": 108.53}, "sites": [["Co", "4i", 0.1143, 0, 0.6698], ["Co", "4i", 0.3239, 0, 0.9939], ["Ni", "4i", 0.2247, 0, 0.3343], ["Ir", "2a", 0, 0, 0], ["Ir", "4i", 0.4428, 0, 0.6626]], "relaxed_in": "r²SCAN", "before_relaxation": {"source": "a calculated one from the Alexandria database", "space_group": "C2/m", "cell": {"a": 10.817, "b": 3.681, "c": 5.857, "beta": 108.64}, "sites": [["Co", "4i", 0.1142, 0, 0.6748], ["Co", "4i", 0.3257, 0, 0.995], ["Ni", "4i", 0.2246, 0, 0.3331], ["Ir", "2a", 0, 0, 0], ["Ir", "4i", 0.444, 0, 0.6626]]}}, "values": {"formation_energy_eV_per_atom": 0.043, "energy_above_hull_meV_per_atom": 59, "cohesive_energy_eV_per_atom": 5.47, "band_gap_eV": 0.0, "states_at_fermi_level_per_eV_per_atom": 1.0, "unenhanced_sommerfeld_coefficient_mJ_per_K2_per_mol_of_atoms": 2.36, "density_g_per_cm3": 14.19, "volume_Å3_per_atom": 12.09, "magnetic_order": "ferromagnetic", "kind_of_order_is_decided_in_this_method": true, "net_moment_μB_per_formula_unit": 10.43, "formation_energy_with_spin_orbit_eV_per_atom": 0.037, "band_gap_with_spin_orbit_eV": 0.0, "states_at_fermi_level_with_spin_orbit_per_eV_per_atom": 1.03, "dimensions_of_bonding": 3, "is_polar": false, "nearest_neighbours_Å": {"Co–Co": 2.43, "Ni–Ir": 2.5}, "neighbours": {"Co1": "4 Co (1 at 2.43, 1 at 2.61 and 2 at 2.62 Å), 3 Ni (2 at 2.53 and 1 at 2.58 Å) and 5 Ir (1 at 2.58, 2 at 2.59 and 2 at 2.60 Å) [cuboctahedron]", "Co2": "5 Co (1 at 2.43, 2 at 2.45 and 2 at 2.62 Å), 3 Ni (1 at 2.53 and 2 at 2.59 Å) and 4 Ir (1 at 2.62, 2 at 2.63 and 1 at 2.65 Å) [cuboctahedron]", "Ni": "4 Ir (1 at 2.50, 1 at 2.56 and 2 at 2.57 Å), 6 Co (3 at 2.53, 1 at 2.58 and 2 at 2.59 Å) and 2 Ni at 2.60 Å [cuboctahedron]", "Ir1": "2 Ni at 2.56 Å, 6 Co (2 at 2.58 and 4 at 2.63 Å) and 4 Ir at 2.62 Å [cuboctahedron]", "Ir2": "3 Ni (1 at 2.50 and 2 at 2.57 Å), 3 Ir (1 at 2.56 and 2 at 2.62 Å) and 6 Co at 2.59 to 2.65 Å [cuboctahedron]"}, "lowest_mixture_of_other_formulas": [{"formula": "Co3Ni", "space_group": "P6_3/mmc", "share_of_atoms": 0.593, "formation_energy_eV_per_atom": -0.021, "structure_is_from": "the Materials Project"}, {"formula": "Ir", "share_of_atoms": 0.259}, {"formula": "NiIr", "space_group": "I4_1/amd", "share_of_atoms": 0.148, "formation_energy_eV_per_atom": -0.021, "structure_is_from": "Alexandria"}], "energy_above_that_mixture_meV_per_atom": 59}, "run_times": {"relaxation_and_ground_state": ["The learned potential PET-OMat, first guess at the structure, which DFT may not use (9 atoms): 9 s on 4 vCPUs (AMD EPYC).", "r²SCAN single point, 2 runs (9 atoms): 13 s (100 k-points, spin-polarised) and 19 s (432 k-points, light settings) on 4 vCPUs.", "r²SCAN single point, 41 runs (spin-polarised): from 7 s (9 atoms, 432 k-points, light settings) to 90 s (18 atoms, 225 k-points, light settings) on 16 vCPUs, summing to 20 min.", "r²SCAN relaxation, 4 runs (spin-polarised, 6 steps): from 19 s (9 atoms, 360 k-points) to 48 s (18 atoms, 180 k-points) on 16 vCPUs, summing to 2.3 min.", "r²SCAN single point (18 atoms, 256 k-points, spin-polarised, light settings): 93 s on 16 vCPUs (Intel Xeon).", "r²SCAN single point with band energies, 2 runs (9 atoms, 960 k-points, spin-polarised): 27 s (bands at 289 k-points) and 72 s (bands at 288 k-points) on 16 vCPUs.", "r²SCAN single point with density of states (9 atoms, 225 k-points, 1,800-point k-mesh for the density of states, spin-polarised): 24 s on 16 vCPUs (AMD EPYC).", "r²SCAN+SOC single point with density of states (9 atoms, 225 k-points, 1,800-point k-mesh for the density of states): 3.8 min on 16 vCPUs (Intel Xeon).", "Together these used 8.0 vCPU-hours."]}}